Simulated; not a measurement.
{"formula": "MgMn4O8", "space_group": "R-3m", "property": "band gap and magnetic moments under pressure", "method": {"name": "r²SCAN+U (U = 1.7 eV on Mn), from cells of slightly less and more volume with the shape and atoms relaxed, at 0 K", "program": "dft", "known_error": "In our tests of r²SCAN on nine mostly stiff crystals without moments, the gap's dE/d ln V was on average 1.0 eV from the measured one and its dE/dP 7 meV per GPa, though a soft crystal's error per GPa can be many times that, and those tests say nothing of a magnet's slopes."}, "notes": ["The remaining notes are on the crystal's structure and ground state.", "In our tests on oxides, the gap in r²SCAN with a U missed measured ones by 0.5 eV on average, and was about as often too wide as too narrow.", "r²SCAN+U can choose the wrong magnetic order, or give one to a crystal that really has none."], "caution": "Some of these results are doubtful; see the notes after them.", "structure": {"cell": {"a": 5.853, "c": 14.742}, "sites": [["Mg", "3a", 0, 0, 0], ["Mn", "3b", 0, 0, 0.5], ["Mn", "9d", 0.5, 0, 0.5], ["O", "6c", 0, 0, 0.2323], ["O", "18h", 0.1499, 0.8501, 0.097]], "relaxed_in": "r²SCAN+U (U = 1.7 eV on Mn)", "starting_structure": "a calculated one from the Alexandria database"}, "values": {"gap_slope_with_pressure_meV_per_GPa": -7.5, "gap_slope_with_log_volume_eV": 0.73, "least_direct_gap_slope_with_log_volume_eV": 0.71, "log_moment_slope_with_log_volume": 0.33, "hydrostatic_bulk_modulus_GPa": 96.9}, "ground_state": {"method": "r²SCAN+U", "program": "dft", "energy_above_hull_meV_per_atom": 78, "band_gap_eV": 0.39, "magnetic_order": "antiferromagnetic", "kind_of_order_is_decided_in_this_method": false}, "notes_on_the_results": {"notes": ["With 1% less and more volume (steps of 0.01 in ln V), and the shape and atoms relaxed, in the same magnetic order, the pressure changes by +0.99 and −0.95 GPa, which is a bulk modulus of 96.9 GPa. Each 1% of volume changes a by 0.19% and c by 0.62%.", "The r²SCAN+U gap changes by −8 meV when squeezed and by +7 meV when stretched, so dE/d ln V is 0.73 eV and dE/dP is −7.5 meV per GPa.", "The least direct gap changes by −7 meV when squeezed and by +7 meV when stretched, so its dE/d ln V is 0.71 eV and its dE/dP is −7.3 meV per GPa.", "The integral of the spin density's size, which is 1.13 μB per atom, changes by −0.33% when squeezed and by +0.33% when stretched, so d ln m/d ln V is 0.33.", "A slope of under 1 eV in the volume is within the method's error, so even its sign is unsure.", "The remaining notes are on the crystal's structure and ground state.", "Another structure of this formula, one from the Materials Project in space group R-3m too but with its atoms arranged differently, lies 26 meV per atom below the crystal.", "The magnetic order is undecided, since the lowest states are too close to rank with confidence.", "The gap depends on the order: in r²SCAN+U and on the same k-points, another state, with a net moment of 4.0 μB per formula unit, has a gap that is 0.16 eV narrower."]}, "run_times": {"this_property": ["r²SCAN+U relaxation in a fixed cell, 5 runs (26 atoms, 196 k-points, spin-polarised): from 11 s (2 steps) to 54 s (4 steps) on 16 vCPUs, summing to 2.1 min.", "r²SCAN+U single point with band energies, 3 runs (26 atoms, 196 k-points, bands at 24 k-points, spin-polarised): 10 to 19 s each on 16 vCPUs, summing to 42 s.", "Together these used 44 vCPU-minutes."]}}